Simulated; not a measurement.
{"formula": "CdAsSe2Cl", "space_group": "C2/m", "property": "electric field gradients and quadrupole couplings", "method": {"name": "r²SCAN+rVV10", "program": "dft", "known_error": "In our tests on 74 crystals, 83 quadrupole couplings of various elements lay typically 10% from the measured ones, and within 25% four times in five, though small ones can be far off."}, "notes": ["The gradients are for atoms at rest. Vzz is the tensor's principal value of largest size. A coupling is the size of eQVzz/h, for the isotope's tabulated quadrupole moment Q (Stone, IAEA, INDC(NDS)-0833, 2021). A site's number counts its element's sites in the structure's order.", "The remaining notes are on the crystal's structure and ground state.", "The gap in r²SCAN+rVV10 is typically 20 to 30% too narrow, by our tests."], "values": {"sites": {"Cd1": {"Vzz_1e21_V_per_m2": 6.27, "asymmetry": 0.41}, "Cd2": {"Vzz_1e21_V_per_m2": -5.6, "asymmetry": 0.34}, "As": {"Vzz_1e21_V_per_m2": -14.0, "asymmetry": 0.03, "isotope": "75As", "quadrupole_coupling_size_MHz": 106, "highest_NQR_line_MHz": 52.8}, "Se1": {"Vzz_1e21_V_per_m2": -23.7, "asymmetry": 0.43}, "Se2": {"Vzz_1e21_V_per_m2": 29.9, "asymmetry": 0.33}, "Cl": {"Vzz_1e21_V_per_m2": -7.65, "asymmetry": 0.46, "Vzz_axis": "at 88° to its shortest bond (to Cd)", "isotope": "35Cl", "quadrupole_coupling_size_MHz": 15.1, "highest_NQR_line_MHz": 7.81}}}, "structure": {"cell": {"a": 13.348, "b": 3.844, "c": 9.756, "beta": 92.65}, "sites": [["Cd", "2a", 0, 0, 0], ["Cd", "2c", 0, 0, 0.5], ["As", "4i", 0.2842, 0, 0.3242], ["Se", "4i", 0.1009, 0, 0.7484], ["Se", "4i", 0.3539, 0, 0.558], ["Cl", "4i", 0.385, 0, 0.9023]], "relaxed_in": "r²SCAN+rVV10", "starting_structure": "a guess, made by putting other elements into a structure that a learned potential had relaxed, and scaling its cell"}, "ground_state": {"method": "r²SCAN+rVV10", "program": "dft", "energy_above_hull_meV_per_atom": 51, "magnetic_order": "none"}, "notes_on_the_results": {"notes": ["By Löwdin's projections, Cl's p orbital along the axis of Vzz holds 1.96 electrons, and the two across it 1.85 each on average. These counts move charge from anions to cations, so they compare only between sites with like neighbours, and to about 0.03 electron. In our tests an imbalance of under 0.2 electron followed the gradient poorly."]}, "run_times": {"this_property": ["r²SCAN+rVV10 single point with electric field gradients (10 atoms, 160 k-points): 13 s on 16 vCPUs (Intel Xeon).", "r²SCAN+rVV10 single point (10 atoms, 160 k-points): 19 s on 16 vCPUs (Intel Xeon).", "Together these used 8.5 vCPU-minutes."]}}